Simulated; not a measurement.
{"formula": "Bi14CrO24", "space_group": "P1", "property": "electric field gradients and quadrupole couplings", "method": {"name": "r²SCAN", "program": "dft", "known_error": "In our tests on 74 crystals, 83 quadrupole couplings of various elements lay typically 10% from the measured ones, and within 25% four times in five, though small ones can be far off."}, "notes": ["The gradients are for atoms at rest. Vzz is the tensor's principal value of largest size. A coupling is the size of eQVzz/h, for the isotope's tabulated quadrupole moment Q (Stone, IAEA, INDC(NDS)-0833, 2021, and for Bi arXiv:2503.19488). A site's number counts its element's sites in the structure's order. The gradients are calculated with harder PAW data than usual, which can change the gradients at elements other than Bi by about a tenth.", "Spin–orbit coupling is left out, which can move the gradients at and beside Bi. In our tests it moved some heavy elements' by next to nothing, and Bi's in Bi₂Se₃ by over half."], "caution": "Some of these results are doubtful; see the notes after them.", "structure": {"cell": {"a": 8.727, "b": 8.737, "c": 10.512, "alpha": 65.93, "beta": 65.79, "gamma": 89.85}, "sites": [["Bi", "1a", 0, 0, 0], ["Bi", "1a", 0.0268, 0.4909, 0.6624], ["Bi", "1a", 0.1129, 0.9321, 0.3518], ["Bi", "1a", 0.1961, 0.4048, 0.9969], ["Bi", "1a", 0.2491, 0.8374, 0.661], ["Bi", "1a", 0.3343, 0.3363, 0.3271], ["Bi", "1a", 0.4037, 0.8053, 0.0042], ["Bi", "1a", 0.5312, 0.7465, 0.3216], ["Bi", "1a", 0.5959, 0.2126, 0.9999], ["Bi", "1a", 0.6745, 0.7091, 0.6698], ["Bi", "1a", 0.7403, 0.1459, 0.3266], ["Bi", "1a", 0.812, 0.6199, 0.9807], ["Bi", "1a", 0.8982, 0.0581, 0.6679], ["Bi", "1a", 0.9352, 0.5518, 0.3216], ["Cr", "1a", 0.4774, 0.3002, 0.6322], ["O", "1a", 0.0051, 0.8765, 0.8231], ["O", "1a", 0.0723, 0.5809, 0.8171], ["O", "1a", 0.0846, 0.3956, 0.422], ["O", "1a", 0.1341, 0.7665, 0.1738], ["O", "1a", 0.1591, 0.0324, 0.5104], ["O", "1a", 0.2269, 0.732, 0.508], ["O", "1a", 0.2751, 0.2239, 0.6929], ["O", "1a", 0.2875, 0.2719, 0.1718], ["O", "1a", 0.354, 0.6454, 0.9063], ["O", "1a", 0.4695, 0.9435, 0.1634], ["O", "1a", 0.4645, 0.6056, 0.1596], ["O", "1a", 0.4917, 0.4487, 0.6885], ["O", "1a", 0.5697, 0.3877, 0.4401], ["O", "1a", 0.581, 0.9039, 0.4208], ["O", "1a", 0.5753, 0.1469, 0.696], ["O", "1a", 0.6414, 0.2735, 0.1548], ["O", "1a", 0.7047, 0.8145, 0.8258], ["O", "1a", 0.7677, 0.5126, 0.8194], ["O", "1a", 0.7992, 0.7834, 0.1487], ["O", "1a", 0.8462, 0.1557, 0.9062], ["O", "1a", 0.8606, 0.9721, 0.5093], ["O", "1a", 0.9225, 0.6707, 0.5087], ["O", "1a", 0.9561, 0.0885, 0.18], ["O", "1a", 0.9805, 0.4598, 0.1453]], "relaxed_in": "r²SCAN", "starting_structure": "a calculated one from the Materials Project"}, "values": {"sites": {"Bi1": {"Vzz_1e21_V_per_m2": -47.3, "asymmetry": 0.3, "Vzz_axis": "at 37° to its shortest bond (to O)", "isotope": "209Bi", "quadrupole_coupling_size_MHz": 482, "highest_NQR_line_MHz": 79.8}, "Bi2": {"Vzz_1e21_V_per_m2": -31.6, "asymmetry": 0.05, "Vzz_axis": "at 58° to its shortest bond (to O)", "isotope": "209Bi", "quadrupole_coupling_size_MHz": 323, "highest_NQR_line_MHz": 53.8}, "Bi3": {"Vzz_1e21_V_per_m2": -23.7, "asymmetry": 0.06, "Vzz_axis": "at 35° to its shortest bond (to O)", "isotope": "209Bi", "quadrupole_coupling_size_MHz": 242, "highest_NQR_line_MHz": 40.3}, "Bi4": {"Vzz_1e21_V_per_m2": -51.6, "asymmetry": 0.3, "Vzz_axis": "at 42° to its shortest bond (to O)", "isotope": "209Bi", "quadrupole_coupling_size_MHz": 527, "highest_NQR_line_MHz": 87.2}, "Bi5": {"Vzz_1e21_V_per_m2": -39.0, "asymmetry": 0.07, "Vzz_axis": "at 55° to its shortest bond (to O)", "isotope": "209Bi", "quadrupole_coupling_size_MHz": 398, "highest_NQR_line_MHz": 66.4}, "Bi6": {"Vzz_1e21_V_per_m2": -43.1, "asymmetry": 0.43, "Vzz_axis": "at 36° to its shortest bond (to O)", "isotope": "209Bi", "quadrupole_coupling_size_MHz": 440, "highest_NQR_line_MHz": 72.3}, "Bi7": {"Vzz_1e21_V_per_m2": -52.4, "asymmetry": 0.16, "Vzz_axis": "at 26° to its shortest bond (to O)", "isotope": "209Bi", "quadrupole_coupling_size_MHz": 534, "highest_NQR_line_MHz": 88.8}, "Bi8": {"Vzz_1e21_V_per_m2": -45.3, "asymmetry": 0.26, "Vzz_axis": "at 29° to its shortest bond (to O)", "isotope": "209Bi", "quadrupole_coupling_size_MHz": 462, "highest_NQR_line_MHz": 76.6}, "Bi9": {"Vzz_1e21_V_per_m2": -55.7, "asymmetry": 0.26, "Vzz_axis": "at 32° to its shortest bond (to O)", "isotope": "209Bi", "quadrupole_coupling_size_MHz": 569, "highest_NQR_line_MHz": 94.3}, "Bi10": {"Vzz_1e21_V_per_m2": -30.6, "asymmetry": 0.18, "Vzz_axis": "at 36° to its shortest bond (to O)", "isotope": "209Bi", "quadrupole_coupling_size_MHz": 312, "highest_NQR_line_MHz": 51.8}, "Bi11": {"Vzz_1e21_V_per_m2": -45.9, "asymmetry": 0.48, "Vzz_axis": "at 39° to its shortest bond (to O)", "isotope": "209Bi", "quadrupole_coupling_size_MHz": 469, "highest_NQR_line_MHz": 76.6}, "Bi12": {"Vzz_1e21_V_per_m2": -20.9, "asymmetry": 0.14, "Vzz_axis": "at 38° to its shortest bond (to O)", "isotope": "209Bi", "quadrupole_coupling_size_MHz": 214, "highest_NQR_line_MHz": 35.5}, "Bi13": {"Vzz_1e21_V_per_m2": -35.0, "asymmetry": 0.22, "Vzz_axis": "along b", "isotope": "209Bi", "quadrupole_coupling_size_MHz": 357, "highest_NQR_line_MHz": 59.3}, "Bi14": {"Vzz_1e21_V_per_m2": -48.2, "asymmetry": 0.34, "Vzz_axis": "at 33° to its shortest bond (to O)", "isotope": "209Bi", "quadrupole_coupling_size_MHz": 492, "highest_NQR_line_MHz": 81.3}, "Cr": {"Vzz_1e21_V_per_m2": 0.98, "asymmetry": 0.67, "isotope": "53Cr", "quadrupole_coupling_size_MHz": 3.54, "highest_NQR_line_MHz": 1.9}, "O1": {"Vzz_1e21_V_per_m2": -2.42, "asymmetry": 0.32, "isotope": "17O", "quadrupole_coupling_size_MHz": 1.5, "highest_NQR_line_MHz": 0.44}, "O2": {"Vzz_1e21_V_per_m2": -2.74, "asymmetry": 0.78, "isotope": "17O", "quadrupole_coupling_size_MHz": 1.7, "highest_NQR_line_MHz": 0.466}, "O3": {"Vzz_1e21_V_per_m2": 6.51, "asymmetry": 0.65, "isotope": "17O", "quadrupole_coupling_size_MHz": 4.03, "highest_NQR_line_MHz": 1.13}, "O4": {"Vzz_1e21_V_per_m2": 6.62, "asymmetry": 0.64, "isotope": "17O", "quadrupole_coupling_size_MHz": 4.1, "highest_NQR_line_MHz": 1.15}, "O5": {"Vzz_1e21_V_per_m2": -2.9, "asymmetry": 0.55, "isotope": "17O", "quadrupole_coupling_size_MHz": 1.79, "highest_NQR_line_MHz": 0.511}, "O6": {"Vzz_1e21_V_per_m2": 2.99, "asymmetry": 0.97, "isotope": "17O", "quadrupole_coupling_size_MHz": 1.85, "highest_NQR_line_MHz": 0.492}, "O7": {"Vzz_1e21_V_per_m2": 2.63, "asymmetry": 0.33, "isotope": "17O", "quadrupole_coupling_size_MHz": 1.63, "highest_NQR_line_MHz": 0.477}, "O8": {"Vzz_1e21_V_per_m2": 6.59, "asymmetry": 0.61, "isotope": "17O", "quadrupole_coupling_size_MHz": 4.08, "highest_NQR_line_MHz": 1.15}, "O9": {"Vzz_1e21_V_per_m2": 7.28, "asymmetry": 0.56, "isotope": "17O", "quadrupole_coupling_size_MHz": 4.51, "highest_NQR_line_MHz": 1.28}, "O10": {"Vzz_1e21_V_per_m2": 6.59, "asymmetry": 0.64, "isotope": "17O", "quadrupole_coupling_size_MHz": 4.08, "highest_NQR_line_MHz": 1.15}, "O11": {"Vzz_1e21_V_per_m2": 7.19, "asymmetry": 0.58, "isotope": "17O", "quadrupole_coupling_size_MHz": 4.45, "highest_NQR_line_MHz": 1.26}, "O12": {"Vzz_1e21_V_per_m2": 3.39, "asymmetry": 0.45, "isotope": "17O", "quadrupole_coupling_size_MHz": 2.1, "highest_NQR_line_MHz": 0.607}, "O13": {"Vzz_1e21_V_per_m2": 2.85, "asymmetry": 0.21, "isotope": "17O", "quadrupole_coupling_size_MHz": 1.76, "highest_NQR_line_MHz": 0.524}, "O14": {"Vzz_1e21_V_per_m2": 6.69, "asymmetry": 0.64, "isotope": "17O", "quadrupole_coupling_size_MHz": 4.14, "highest_NQR_line_MHz": 1.16}, "O15": {"Vzz_1e21_V_per_m2": 2.87, "asymmetry": 0.28, "isotope": "17O", "quadrupole_coupling_size_MHz": 1.77, "highest_NQR_line_MHz": 0.524}, "O16": {"Vzz_1e21_V_per_m2": 7.66, "asymmetry": 0.51, "isotope": "17O", "quadrupole_coupling_size_MHz": 4.74, "highest_NQR_line_MHz": 1.36}, "O17": {"Vzz_1e21_V_per_m2": -2.58, "asymmetry": 0.37, "isotope": "17O", "quadrupole_coupling_size_MHz": 1.59, "highest_NQR_line_MHz": 0.466}, "O18": {"Vzz_1e21_V_per_m2": -2.91, "asymmetry": 0.87, "isotope": "17O", "quadrupole_coupling_size_MHz": 1.8, "highest_NQR_line_MHz": 0.487}, "O19": {"Vzz_1e21_V_per_m2": 6.34, "asymmetry": 0.72, "isotope": "17O", "quadrupole_coupling_size_MHz": 3.93, "highest_NQR_line_MHz": 1.09}, "O20": {"Vzz_1e21_V_per_m2": 7.43, "asymmetry": 0.54, "isotope": "17O", "quadrupole_coupling_size_MHz": 4.6, "highest_NQR_line_MHz": 1.31}, "O21": {"Vzz_1e21_V_per_m2": -2.77, "asymmetry": 0.57, "isotope": "17O", "quadrupole_coupling_size_MHz": 1.71, "highest_NQR_line_MHz": 0.486}, "O22": {"Vzz_1e21_V_per_m2": -2.97, "asymmetry": 0.47, "isotope": "17O", "quadrupole_coupling_size_MHz": 1.84, "highest_NQR_line_MHz": 0.53}, "O23": {"Vzz_1e21_V_per_m2": 6.34, "asymmetry": 0.72, "isotope": "17O", "quadrupole_coupling_size_MHz": 3.92, "highest_NQR_line_MHz": 1.09}, "O24": {"Vzz_1e21_V_per_m2": 7.11, "asymmetry": 0.61, "isotope": "17O", "quadrupole_coupling_size_MHz": 4.4, "highest_NQR_line_MHz": 1.24}}}, "ground_state": {"method": "r²SCAN", "program": "dft", "energy_above_hull_meV_per_atom": 0, "magnetic_order": "none"}, "notes_on_the_results": {"notes": ["By Löwdin's projections, Bi4's p orbital along the axis of Vzz holds 0.71 electrons, and the two across it 0.53 each on average; Bi7's p orbital along the axis of Vzz holds 0.68 electrons, and the two across it 0.53 each on average; Bi9's p orbital along the axis of Vzz holds 0.71 electrons, and the two across it 0.53 each on average. These counts move charge from anions to cations, so they compare only between sites with like neighbours, and to about 0.03 electron. In our tests an imbalance of under 0.2 electron followed the gradient poorly.", "Where the asymmetry is near 1, Vzz's sign and axis say little.", "The remaining notes are on the crystal's structure and ground state.", "Without spin–orbit coupling, a wide gap in r²SCAN of an oxide of Bi is typically within about 10% of the measured edge of absorption."]}, "run_times": {"this_property": ["r²SCAN single point with electric field gradients (39 atoms, 72 k-points, 800 eV cutoff): 3.4 min on 16 vCPUs (AMD EPYC).", "r²SCAN single point (39 atoms, 72 k-points): 1.8 min on 16 vCPUs (AMD EPYC).", "Together these used 82 vCPU-minutes."]}}